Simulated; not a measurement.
{"formula": "AlVWO6", "space_group": "P-31c", "property": "refractive index and optical absorption", "method": {"name": "r²SCAN+U by independent particles, moved to HSE06's gap, without excitons, local fields, phonons or spin–orbit coupling", "program": "dft", "known_error": "We have no test on magnets, and in our tests on 54 other crystals with direct gaps over 1.2 eV, it missed the refractive index measured below the gap by 3% on average."}, "notes": ["In a magnet one shift for all transitions is crude, and those within an ion's own shell, which colour many such crystals, are missing. If p, d or f levels of W form a band edge, spin–orbit coupling mixes them, which can brighten a weak or forbidden transition, though not one that parity forbids, and can shrink the spread between polarisations.", "The onsets share the error of HSE06's gap. In our tests on seven magnetic oxides of Ti or V, HSE06's gap was 0.9 to 2.2 eV wider than the measured one.", "The remaining notes are on the crystal's structure and ground state.", "In our tests on oxides, the gap in r²SCAN with a U missed measured ones by 0.5 eV on average, and was about as often too wide as too narrow.", "r²SCAN+U can choose the wrong magnetic order, or give one to a crystal that really has none."], "structure": {"cell": {"a": 4.907, "c": 8.76}, "sites": [["Al", "2c", "1/3", "2/3", 0.25], ["V", "2b", 0, 0, 0], ["W", "2d", "2/3", "1/3", 0.25], ["O", "12i", 0.0028, 0.3464, 0.1327]], "relaxed_in": "r²SCAN+U (U = 1 eV on V and 3 eV on W)", "starting_structure": "a calculated one from the Alexandria database"}, "values": {"refractive_index_at_long_wavelengths": 2.25, "electronic_permittivity": 5.06, "refractive_index_at_589_nm": 2.35, "refractive_index_at_589_nm_by_polarisation": {"across c": 2.37, "along c": 2.31}, "birefringence_at_long_wavelengths": 0.061, "birefringence_at_589_nm": 0.06, "abbe_number": null, "onset_of_direct_absorption_at_1_per_μm_eV": 2.8, "onset_above_band_gap_eV": 0.24, "onset_of_direct_absorption_at_10_per_μm_eV": 3.45, "direct_absorption_at_589_nm_per_μm": 0, "efficiency_of_an_ideal_solar_cell_0.5_μm_thick_by_direct_absorption_percent": 5.4}, "ground_state": {"method": "r²SCAN+U", "program": "dft", "energy_above_hull_meV_per_atom": 84, "magnetic_order": "antiferromagnetic"}, "notes_on_the_results": {"notes": ["Every transition is moved up by 1.20 eV, which makes the least direct gap 2.60 eV, as in HSE06. The band gap in HSE06 is 2.56 eV, and without phonons nothing is absorbed between the two.", "The transition across r²SCAN+U's least direct gap, at M, is forbidden or nearly so: its Kane energy 2|p|²/m is under 0.01 eV. The first transition at that point whose mean Kane energy is 1 eV or more lies 2.78 eV higher.", "Some polarisation reaches 1 per μm at 2.79 eV, and at 2.87 eV all of them do, a spread of 0.09 eV. By axis, it is first reached at 2.79 eV across c and 2.87 eV along c.", "Up to 10 eV, the mean ε₂, smoothed by 0.1 eV, has 5 peaks, of which the lowest in energy and the most prominent are 0.28 at 2.9 eV, 3.2 at 4.2 eV, 6.5 at 5.7 eV and 4.4 at 8.3 eV.", "The mean index rises by 0.1003 from 656 to 486 nm, for an Abbe number of 13.5, which doesn't count, since the crystal absorbs at or near those wavelengths.", "Sunlight (AM1.5G) offers 5.4 mA/cm² above the band gap of 2.56 eV, of which a film 500 nm thick on a mirror, with no reflection at its front, absorbs 2.6. With only the radiative loss of a perfect absorber with that gap, a film's efficiency would be 5.4%."]}, "run_times": {"this_property": ["HSE06 single point with band energies (18 atoms, 48 k-points, bands at 2 k-points, spin-polarised): 41 s on 16 vCPUs (AMD EPYC).", "r²SCAN+U single point with independent-particle optics (18 atoms, 320 k-points, 131 bands, k·p interpolation between the k-points, spin-polarised): 48 s on 16 vCPUs (AMD EPYC).", "r²SCAN+U single point with independent-particle optics (18 atoms, 320 k-points, 1 k-point for the optics, 43 empty bands, spin-polarised): 31 s on 16 vCPUs (AMD EPYC).", "Together these used 32 vCPU-minutes."]}}